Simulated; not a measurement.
{"series": "Permittivity and gap: perovskite CaTiO₃ with n times 1 Sr for Ca and 1 Zr for Ti, with its cations in a quasi-random order, stress-free", "what_changes": "the share", "about": "These values are gathered from the members' own records, and the series may have further members that aren't given here. A pair of members is compared in the methods that have both. The methods disagree on it if two put it in opposite orders, each by more than any stated margin, and it's otherwise too close to tell if one is within that margin. Signs are counted likewise. A percentage is null where the mean size is within the margin. Agreement between methods doesn't show that they're right.", "quantities": [{"quantity": "1000 over the mean static permittivity", "methods_and_checks": [{"for": ["n = 0"], "about": "DFT in VASP at 0 K, in small ordered cells, from structures that the learned potential PET-MAD proposed. Each functional has its own relaxations. A ferroelectric cell's permittivity is that of one frozen domain. So a dopant or strain that makes it more polar can lower it here, and yet raise it at room temperature, by bringing the Curie point nearer. No such permittivity has a check against measurements. Of the checks against measurements that bear on such cells, r²SCAN+rVV10 passed 2 and missed 2, as the members' records say. Undoped CaTiO₃'s permittivity in r²SCAN+rVV10 is about 290 to 590 along its axes, against a measured 170 at room temperature (quoted by Železný and others)."}, {"for": ["n = 1 in 8 formula units, Ca₇SrTi₇ZrO₂₄", "n = 2 in 8 formula units, Ca₆Sr₂Ti₆Zr₂O₂₄", "n = 4 in 8 formula units, Ca₄Sr₄Ti₄Zr₄O₂₄"], "about": "DFT in VASP at 0 K, in small ordered cells, from structures that the learned potential PET-MAD proposed. Each functional has its own relaxations. A ferroelectric cell's permittivity is that of one frozen domain. So a dopant or strain that makes it more polar can lower it here, and yet raise it at room temperature, by bringing the Curie point nearer. No such permittivity has a check against measurements. Of the checks against measurements that bear on such cells, r²SCAN+rVV10 passed 2 and missed 3, as the members' records say. It missed the check of changes with doping and alloying. A doped cell is one arrangement in one shape of cell, either of which can decide the sign of a change. Undoped CaTiO₃'s permittivity in r²SCAN+rVV10 is about 290 to 590 along its axes, against a measured 170 at room temperature (quoted by Železný and others)."}, {"for": ["n = 6 in 8 formula units, Ca₂Sr₆Ti₂Zr₆O₂₄"], "about": "DFT in VASP at 0 K, in small ordered cells, from structures that the learned potential PET-MAD proposed. Each functional has its own relaxations. A ferroelectric cell's permittivity is that of one frozen domain. So a dopant or strain that makes it more polar can lower it here, and yet raise it at room temperature, by bringing the Curie point nearer. No such permittivity has a check against measurements. Of the checks against measurements that bear on such cells, r²SCAN+rVV10 passed 2 and missed 1, as the members' records say. It missed the check of changes with doping and alloying. A doped cell is one arrangement in one shape of cell, either of which can decide the sign of a change. Undoped CaTiO₃'s permittivity in r²SCAN+rVV10 is about 290 to 590 along its axes, against a measured 170 at room temperature (quoted by Železný and others)."}], "members": [{"member": "n = 0", "note": "In PBEsol a direction is too flat to resolve, so the value may be as low as 0. Its own record lists a doubt.", "r²SCAN+rVV10": 2.0, "PBEsol": 0.2}, {"member": "n = 1 in 8 formula units, Ca₇SrTi₇ZrO₂₄", "note": "By formal charges, its ions' shifts give a polarisation in µC/cm² of 8 in r²SCAN+rVV10, 8.4 in PBEsol and 6.5 in the LDA. Its own record lists a doubt.", "r²SCAN+rVV10": 6.7, "PBEsol": 7.4}, {"member": "n = 2 in 8 formula units, Ca₆Sr₂Ti₆Zr₂O₂₄", "note": "As the cell repeats, its added Sr and Zr atoms form endless rows of sites under 4 Å apart. Its own record lists a doubt."}, {"member": "n = 4 in 8 formula units, Ca₄Sr₄Ti₄Zr₄O₂₄", "note": "As the cell repeats, its added Sr and Zr atoms form an endless network of sites under 4 Å apart. Its own record lists a doubt."}, {"member": "n = 6 in 8 formula units, Ca₂Sr₆Ti₂Zr₆O₂₄", "note": "As the cell repeats, its remaining Ca and Ti atoms form endless rows of sites under 4 Å apart. Its own record lists a doubt."}]}, {"quantity": "the permittivity between fields of ±1 MV/cm along the most polarisable axis", "methods_and_checks": [{"for": ["n = 0"], "about": "DFT in VASP at 0 K, in small ordered cells, from structures that the learned potential PET-MAD proposed. Each functional has its own relaxations. Of the checks against measurements that bear on such cells, r²SCAN+rVV10 passed none and missed 1, as the members' records say."}, {"for": ["n = 1 in 8 formula units, Ca₇SrTi₇ZrO₂₄", "n = 2 in 8 formula units, Ca₆Sr₂Ti₆Zr₂O₂₄", "n = 4 in 8 formula units, Ca₄Sr₄Ti₄Zr₄O₂₄"], "about": "DFT in VASP at 0 K, in small ordered cells, from structures that the learned potential PET-MAD proposed. Each functional has its own relaxations. Of the checks against measurements that bear on such cells, r²SCAN+rVV10 passed none and missed 1, as the members' records say. A doped cell is one arrangement in one shape of cell, either of which can decide the sign of a change."}, {"for": ["n = 6 in 8 formula units, Ca₂Sr₆Ti₂Zr₆O₂₄"], "about": "DFT in VASP at 0 K, in small ordered cells, from structures that the learned potential PET-MAD proposed. Each functional has its own relaxations. For such cells it has no check against measurements. A doped cell is one arrangement in one shape of cell, either of which can decide the sign of a change."}], "members": [{"member": "n = 0", "note": "Its own record lists a doubt.", "r²SCAN+rVV10": 191.0, "PBEsol": 208.0, "LDA": 149.0}, {"member": "n = 1 in 8 formula units, Ca₇SrTi₇ZrO₂₄", "note": "Its own record lists a doubt.", "r²SCAN+rVV10": 169.0, "PBEsol": 180.0, "LDA": 143.0}, {"member": "n = 2 in 8 formula units, Ca₆Sr₂Ti₆Zr₂O₂₄", "note": "As the cell repeats, its added Sr and Zr atoms form endless rows of sites under 4 Å apart. Its own record lists a doubt."}, {"member": "n = 4 in 8 formula units, Ca₄Sr₄Ti₄Zr₄O₂₄", "note": "As the cell repeats, its added Sr and Zr atoms form an endless network of sites under 4 Å apart. Its own record lists a doubt."}, {"member": "n = 6 in 8 formula units, Ca₂Sr₆Ti₂Zr₆O₂₄", "note": "As the cell repeats, its remaining Ca and Ti atoms form endless rows of sites under 4 Å apart. Its own record lists a doubt."}]}, {"quantity": "the gap, in eV", "methods_and_checks": [{"for": ["n = 0"], "about": "DFT in VASP at 0 K, in small ordered cells, from structures that the learned potential PET-MAD proposed. Each functional has its own relaxations, but for the hybrids and any G₀W₀, which are on the r²SCAN+rVV10 structures. Of the checks against measurements that bear on such cells, HSE06 passed 1 and missed none, as the members' records say."}, {"for": ["n = 1 in 8 formula units, Ca₇SrTi₇ZrO₂₄", "n = 2 in 8 formula units, Ca₆Sr₂Ti₆Zr₂O₂₄", "n = 4 in 8 formula units, Ca₄Sr₄Ti₄Zr₄O₂₄", "n = 6 in 8 formula units, Ca₂Sr₆Ti₂Zr₆O₂₄"], "about": "DFT in VASP at 0 K, in small ordered cells, from structures that the learned potential PET-MAD proposed. Each functional has its own relaxations, but for the hybrids and any G₀W₀, which are on the r²SCAN+rVV10 structures. Of the checks against measurements that bear on such cells, HSE06 passed 1 and missed none, as the members' records say. A doped cell is one arrangement in one shape of cell, either of which can decide the sign of a change."}], "members": [{"member": "n = 0", "note": "Its own record lists a doubt.", "r²SCAN+rVV10": 2.84, "PBEsol": 2.43, "LDA": 2.42, "HSE06": 3.97, "dielectric-dependent hybrid": 3.86}, {"member": "n = 1 in 8 formula units, Ca₇SrTi₇ZrO₂₄", "note": "Its own record lists a doubt.", "r²SCAN+rVV10": 2.84, "PBEsol": 2.48, "LDA": 2.4, "HSE06": 4.02, "dielectric-dependent hybrid": 4.01}, {"member": "n = 2 in 8 formula units, Ca₆Sr₂Ti₆Zr₂O₂₄", "note": "As the cell repeats, its added Sr and Zr atoms form endless rows of sites under 4 Å apart. Its own record lists a doubt.", "r²SCAN+rVV10": 3.08, "PBEsol": 2.68, "LDA": 2.67, "HSE06": 4.25, "dielectric-dependent hybrid": 4.37}, {"member": "n = 4 in 8 formula units, Ca₄Sr₄Ti₄Zr₄O₂₄", "note": "As the cell repeats, its added Sr and Zr atoms form an endless network of sites under 4 Å apart. Its own record lists a doubt.", "r²SCAN+rVV10": 3.11, "PBEsol": 2.72, "LDA": 2.7, "HSE06": 4.27, "dielectric-dependent hybrid": 4.51}, {"member": "n = 6 in 8 formula units, Ca₂Sr₆Ti₂Zr₆O₂₄", "note": "As the cell repeats, its remaining Ca and Ti atoms form endless rows of sites under 4 Å apart. Its own record lists a doubt.", "r²SCAN+rVV10": 3.53, "PBEsol": 3.11, "LDA": 3.08, "HSE06": 4.69, "dielectric-dependent hybrid": 5.01}], "agreement": {"margin": 0.02, "all methods": {"on_each_member's_sign": {"agree": 5, "disagree": 0}, "on_each_pair's_order": {"agree": 8, "disagree": 0, "too_close_to_tell": 2}}, "PBEsol against r²SCAN+rVV10": {"on_each_member's_sign": {"agree": 5, "disagree": 0}, "on_each_pair's_order": {"agree": 9, "disagree": 0, "too_close_to_tell": 1}, "mean_difference": -0.396, "mean_absolute_difference_as_percent_of_the_mean_size": 12.9, "mean_absolute_difference_in_changes_between_members_as_percent_of_their_mean_size": 8.5}, "LDA against r²SCAN+rVV10": {"on_each_member's_sign": {"agree": 5, "disagree": 0}, "on_each_pair's_order": {"agree": 9, "disagree": 0, "too_close_to_tell": 1}, "mean_difference": -0.426, "mean_absolute_difference_as_percent_of_the_mean_size": 13.8, "mean_absolute_difference_in_changes_between_members_as_percent_of_their_mean_size": 6.7}, "HSE06 against r²SCAN+rVV10": {"on_each_member's_sign": {"agree": 5, "disagree": 0}, "on_each_pair's_order": {"agree": 8, "disagree": 0, "too_close_to_tell": 2}, "mean_difference": 1.16, "mean_absolute_difference_as_percent_of_the_mean_size": 37.7, "mean_absolute_difference_in_changes_between_members_as_percent_of_their_mean_size": 6.7}, "dielectric-dependent hybrid against r²SCAN+rVV10": {"on_each_member's_sign": {"agree": 5, "disagree": 0}, "on_each_pair's_order": {"agree": 9, "disagree": 0, "too_close_to_tell": 1}, "mean_difference": 1.27, "mean_absolute_difference_as_percent_of_the_mean_size": 41.3, "mean_absolute_difference_in_changes_between_members_as_percent_of_their_mean_size": 69.7}}}]}